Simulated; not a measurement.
{"formula": "CaAu4Zn2Ga", "space_group": "R-3m", "property": "electric field gradients and quadrupole couplings", "method": {"name": "r²SCAN", "program": "dft", "known_error": "These runs use's own PAW data, which differ from the ground state's."}, "notes": ["The gradients are for atoms at rest. Vzz is the tensor's principal value of largest size. A coupling is the size of eQVzz/h, for the isotope's tabulated quadrupole moment Q (Stone, IAEA, INDC(NDS)-0833, 2021). A site's number counts its element's sites in the structure's order.", "Spin–orbit coupling is left out, which can move the gradients at and beside Au. In our tests it moved some heavy elements' by next to nothing, and Bi's in Bi₂Se₃ by over half."], "caution": "Some of these results are doubtful; see the notes after them.", "structure": {"cell": {"a": 4.418, "c": 26.515}, "sites": [["Ca", "3a", 0, 0, 0], ["Au", "6c", 0, 0, 0.1309], ["Au", "6c", 0, 0, 0.4001], ["Zn", "6c", 0, 0, 0.2505], ["Ga", "3b", 0, 0, 0.5]], "relaxed_in": "r²SCAN", "starting_structure": "a calculated one from the Alexandria database"}, "values": {"sites": {"Ca": {"Vzz_1e21_V_per_m2": 0.08, "asymmetry": 0.0, "isotope": "43Ca", "quadrupole_coupling_size_MHz": 0.081, "highest_NQR_line_MHz": 0.017}, "Au1": {"Vzz_1e21_V_per_m2": 3.79, "asymmetry": 0.0, "Vzz_axis": "along c", "isotope": "197Au", "quadrupole_coupling_size_MHz": 50.1, "highest_NQR_line_MHz": 25.0}, "Au2": {"Vzz_1e21_V_per_m2": 11.0, "asymmetry": 0.0, "Vzz_axis": "along c (towards a neighbouring Ga)", "isotope": "197Au", "quadrupole_coupling_size_MHz": 145, "highest_NQR_line_MHz": 72.7}, "Zn": {"Vzz_1e21_V_per_m2": 6.27, "asymmetry": 0.0, "isotope": "67Zn", "quadrupole_coupling_size_MHz": 18.5, "highest_NQR_line_MHz": 5.55}, "Ga": {"Vzz_1e21_V_per_m2": 2.4, "asymmetry": 0.0, "isotope": "69Ga", "quadrupole_coupling_size_MHz": 9.91, "highest_NQR_line_MHz": 4.95}}}, "ground_state": {"method": "r²SCAN", "program": "dft", "energy_above_hull_meV_per_atom": 101, "magnetic_order": "none"}, "notes_on_the_results": {"notes": ["At Au2, a coarser mesh of k-points changes the gradient by 6%.", "By Löwdin's projections in the DFT code, Au1's d orbitals hold 9.71 electrons, and dxy + dx²−y² − (dxz + dyz)/2 − dz² is −0.04, with z along the axis of Vzz; Au2's d orbitals hold 9.71 electrons, and dxy + dx²−y² − (dxz + dyz)/2 − dz² is +0.02, with z along the axis of Vzz. These counts move charge from anions to cations, so they compare only between sites with like neighbours, and to about 0.03 electron. A positive imbalance makes Vzz more positive, but uneven p orbitals, which aren't counted, often outweigh it.", "The gradient at Au1 and Au2 is less sure than the known error says. Those of linear gold(I) were 11 to 38% too small, and those of square-planar gold(III) up to 1.9 mm/s off, most of all where the measured one is near zero.", "At Ca, Zn and Ga, a coarser mesh of k-points may change the gradient by up to a quarter, or by 0.04 × 10²¹ V/m² where it is small."]}, "run_times": {"this_property": ["r²SCAN single point with electric field gradients (8 atoms, 3,200 k-points): 69 s on 4 vCPUs (Intel Xeon).", "r²SCAN single point with electric field gradients on a coarser k-mesh as a check (8 atoms, 1,350 k-points): 46 s on 4 vCPUs (Intel Xeon).", "r²SCAN single point (8 atoms, 722 k-points): 27 s on 4 vCPUs (AMD EPYC).", "Together these used 9.5 vCPU-minutes."]}}